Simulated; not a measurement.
{"formula": "Cu3As", "space_group": "I-43d", "property": "band gap", "method": {"name": "HSE06, without phonons or spin–orbit coupling", "program": "dft", "known_error": "In our tests HSE06 closed several narrow gaps, of up to 0.3 eV, and an optical one of 0.75 eV. A zero can also be false where the real crystal has a lower symmetry."}, "caution": "The crystal's structure or ground state is in some doubt; see the notes after the results.", "values": {"band_gap_eV": 0.0}, "structure": {"cell": {"a": 9.572}, "sites": [["Cu", "48e", 0.0313, 0.1177, 0.6824], ["As", "16c", 0.0335, 0.0335, 0.0335]], "relaxed_in": "r²SCAN", "starting_structure": "a measured one from the Crystallography Open Database"}, "ground_state": {"method": "r²SCAN", "program": "dft", "energy_above_hull_meV_per_atom": 7, "band_gap_eV": 0.0, "magnetic_order": "none"}, "notes_on_the_results": {"notes": ["The remaining notes are on the crystal's structure and ground state.", "Learned potentials relaxed some other structures of this formula and put them higher, and DFT didn't calculate them, so one may still be lower."]}, "run_times": {"this_property": ["HSE06 single point with band energies (32 atoms, 32 k-points, bands at 2 k-points): 1.8 min on 32 vCPUs (AMD EPYC)."]}}